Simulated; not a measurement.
{"formula": "Y3Co4Ga2", "space_group": "C2/m", "property": "plasma frequency and Fermi velocity", "method": {"name": "r²SCAN", "program": "The DFT code and BoltzTraP2 26.3.1", "known_error": "In our tests on 28 metals, its plasma frequencies missed the measured ones by 13% in the median and were mostly too high, most of all in the magnets Fe and FeSn, at 1.7 and 2.6 times the measured."}, "notes": ["BoltzTraP2 interpolated the bands from 988 irreducible k-points. The sums over the Fermi surface are at 300 K, without spin–orbit coupling. The plasma frequency is Drude's, unscreened. All electrons are taken to have one mean free path λ, which isn't calculated. Correlations that make electrons heavier are left out.", "These are the figures of the magnetic order that is given, and can change much with that order.", "The remaining notes are on the crystal's structure and ground state.", "r²SCAN puts the magnetic metals Cr, Fe and Co too low in energy beside many of their compounds, so one that has been made can seem unstable, most of all where that element is among its competing phases.", "r²SCAN can give a metal moments that are too large, or that the real one lacks, and can choose the wrong order."], "structure": {"cell": {"a": 10.064, "b": 4.17, "c": 8.02, "beta": 102.08}, "sites": [["Y", "2a", 0, 0, 0], ["Y", "4i", 0.3762, 0, 0.6189], ["Co", "4i", 0.082, 0, 0.6294], ["Co", "4i", 0.2449, 0, 0.9215], ["Ga", "4i", 0.3211, 0, 0.2297]], "relaxed_in": "r²SCAN", "starting_structure": "a calculated one from the Open Quantum Materials Database"}, "values": {"plasma_frequency_eV": 2.97, "rms_fermi_velocity_1e5_m_per_s": 3.34, "resistivity_times_mean_free_path_1e-16_ohm_m2": 22.1, "lowest_plasma_frequency_eV": 2.12, "highest_plasma_frequency_eV": 3.86, "resistivity_times_mean_free_path_along_best_axis_1e-16_ohm_m2": 13.5, "resistivity_times_mean_free_path_along_worst_axis_1e-16_ohm_m2": 43.0, "spin_polarisation_of_current_percent": 55}, "ground_state": {"method": "r²SCAN", "program": "dft", "energy_above_hull_meV_per_atom": 94, "magnetic_order": "ferromagnetic"}, "notes_on_the_results": {"notes": ["The plasma frequency is 3.86 eV along b, 2.66 at 4° from the normal to the bc plane and 2.12 at 4° from c, with a root mean square of 2.97.", "The resistivity times λ is 13.5 × 10⁻¹⁶ Ω m² along b, 26.0 normal to the bc plane and 43.0 along c, with a harmonic mean of 22.1.", "The mean plasma frequency is 2.62 eV for the majority spin and 1.40 eV for the minority spin, which add in squares. In these sums the two spins have 0.22 and 0.33 states per eV and atom, with root-mean-square velocities of 4.63 and 2.04 × 10⁵ m/s. With one relaxation time, the current's spin polarisation is 55%, in favour of the majority spin."]}, "run_times": {"this_property": ["r²SCAN single point with band energies, 6 runs (9 atoms, 576 k-points, spin-polarised): from 32 s (bands at 134 k-points) to 48 s (bands at 494 k-points) on 16 vCPUs (AMD EPYC), summing to 4.0 min.", "BoltzTraP2, band interpolation and Boltzmann transport, 3 runs (9 atoms, 12 bands): from 7 s (134 irreducible k-points) to 10 s (988 irreducible k-points) on 4 vCPUs (AMD EPYC), summing to 24 s.", "Together these used 65 vCPU-minutes."]}}